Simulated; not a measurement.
{"formula": "Cu4Zn3Al", "space_group": "I4/mmm", "property": "orbital make-up of the electronic states", "method": {"name": "r²SCAN, with Löwdin's projections of the states", "program": "our DFT code", "known_error": "In our tests on 61 crystals, our DFT code and VASP agreed within 0.05 eV on a centre and 1 point on a share nine times in ten, but another choice of orbitals often changes a share by 10 to 60% of itself, and typically moves a centre by 0.1 eV, or by 0.3 for an early metal's d and 0.7 for a metal's p."}, "notes": ["Our DFT code projects the states on free atoms' orbitals, made orthogonal by Löwdin's method, and our own script averages over energy, so counts and shares are approximate.", "A shell's centre is the mean energy of the middle 80% of its filled states, over all its element's atoms, and its marks are the means around their 10% and 90% points. Its count includes its share of the bonds, so a formally empty shell has one too.", "In our tests against measurement (in arXiv:1505.05245 and arXiv:2007.11150), r²SCAN put the d states of Zn and Cd 1.6 to 3.2 eV too high.", "Energies are from the Fermi level, and states are counted down to −12 eV, or −17 for Zn 3d and Al 3p. A shell may have gaps between its marks, so its centre is a mean and needn't be a level. Weight in a distant band can pull a mark far out, and the centre too.", "Densities of states are of both spins, and are converged to about 5%, except beside narrow peaks and in dips. Those at the Fermi level are averaged over about 0.1 eV, so beside a steep edge they take in its tail."], "caution": "Some of these results are doubtful; see the notes after them.", "structure": {"cell": {"a": 4.141, "c": 11.703}, "sites": [["Cu", "8g", 0, 0.5, 0.1252], ["Zn", "2a", 0, 0, 0], ["Zn", "4e", 0, 0, 0.25], ["Al", "2b", 0, 0, 0.5]], "relaxed_in": "r²SCAN", "starting_structure": "a calculated one from the Alexandria database"}, "values": {"filled_shells": {"Cu 3d": {"electrons_per_atom": 9.8, "centre_eV": -3.67, "lower_mark_eV": -4.9, "upper_mark_eV": -2.8}, "Zn 3d": {"electrons_per_atom": 10.0, "centre_eV": -7.85, "lower_mark_eV": -8.2, "upper_mark_eV": -7.2}, "Al 3p": {"electrons_per_atom": 3.2, "centre_eV": -4.12, "lower_mark_eV": -8.3, "upper_mark_eV": -0.8}}, "states_at_the_fermi_level_per_eV_per_atom": 0.21, "mean_states_per_eV_per_atom_in_ranges_from_the_fermi_level": {"−1.5 to 0 eV": 0.27, "−0.3 to 0 eV": 0.22, "0 to 0.3 eV": 0.2, "0 to 1.5 eV": 0.17}, "shares_at_the_fermi_level_percent": {"Al 3p": 20, "Cu 3d": 14, "Zn 3d": 1, "the rest": 65}, "states_at_the_fermi_level_per_eV_per_atom_of_its_element": {"Cu 3d": 0.06, "Zn 3d": 0.007, "Al 3p": 0.33}}, "ground_state": {"method": "r²SCAN", "program": "our DFT code", "energy_above_hull_meV_per_atom": 18, "magnetic_order": "none"}, "notes_on_the_results": {"notes": ["Within 1.5 eV of the Fermi level the density of states, per eV and atom and averaged over about 0.1 eV, is highest (0.35) at the lower end of that range. Within 1.5 eV of the Fermi level it is lowest (0.13) at +1.20 eV.", "The rest of the states lies in shells that aren't named, such as most elements' outer s, or in no orbital, as between the atoms. At the Fermi level it is so large that the named shells are a poor description. Most metals' empty p shells aren't projected on, so their neighbours' counts and shares take in part of that weight."]}, "run_times": {"this_property": ["Our DFT code, r²SCAN single point with density of states (8 atoms, 9×9×9 k-mesh, 17×17×17 k-mesh for the density of states): 15 s on 16 vCPUs (AMD EPYC)."]}}